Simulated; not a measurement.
{"formula": "MgAl2(AsO4)2(OH)2·8H2O", "space_group": "P-1", "property": "quasiparticle band gap", "method": {"name": "G₀W₀ from r²SCAN, without phonons or spin–orbit coupling, but for the values that name the coupling", "program": "dft", "known_error": "In our tests on 11 crystals to which it gave over 7 eV, G₀W₀ from r²SCAN missed the measured band gap by 0.45 eV on average and by up to 0.9, and was too wide in all five oxides and too narrow in three of four fluorides."}, "notes": ["For the gap with spin–orbit coupling, each band edge is moved as the coupling moves it in r²SCAN.", "Excitons absorb light below this gap: by some tens of meV in a covalent semiconductor, by up to several tenths of an eV in an oxide, and by 1 to 4 eV where molecular ions or separate groups, such as NO₂⁻ or VO₄³⁻, hold them.", "The DFT code gives the quasiparticle levels, and our own scripts extrapolate them in plane waves and k-points and interpolate them onto a denser mesh of k-points.", "Coordinates of k are in the reciprocal axes of the conventional cell."], "structure": {"cell": {"a": 5.381, "b": 6.982, "c": 10.35, "alpha": 97.6, "beta": 101.93, "gamma": 110.14}, "sites": [["Mg", "1a", 0, 0, 0], ["Al", "1f", 0.5, 0, 0.5], ["Al", "1h", 0.5, 0.5, 0.5], ["H", "2i", 0.0628, 0.585, 0.2588], ["H", "2i", 0.0933, 0.6492, 0.8193], ["H", "2i", 0.183, 0.671, 0.5124], ["H", "2i", 0.1927, 0.3955, 0.9492], ["H", "2i", 0.3147, 0.9426, 0.2046], ["H", "2i", 0.3141, 0.4046, 0.1014], ["H", "2i", 0.3403, 0.5037, 0.722], ["H", "2i", 0.4158, 0.3127, 0.6751], ["H", "2i", 0.4743, 0.9974, 0.8804], ["As", "2i", 0.0169, 0.9268, 0.6664], ["O", "2i", 0.1055, 0.5103, 0.8069], ["O", "2i", 0.1033, 0.9052, 0.828], ["O", "2i", 0.1295, 0.3134, 0.4366], ["O", "2i", 0.1876, 0.9356, 0.3496], ["O", "2i", 0.2441, 0.3139, 0.0121], ["O", "2i", 0.3095, 0.061, 0.6272], ["O", "2i", 0.329, 0.9547, 0.113], ["O", "2i", 0.3731, 0.7157, 0.5085], ["O", "2i", 0.4808, 0.4686, 0.6866]], "relaxed_in": "r²SCAN", "starting_structure": "a measured one from the Crystallography Open Database"}, "values": {"band_gap_eV": 7.96, "gap_type": "indirect, but nearly direct", "valence_top_at": "zone-boundary point k = (0, 0.5, −0.5)", "conduction_bottom_at": "Γ", "least_direct_gap_eV": 8.04, "least_direct_gap_at": "Γ", "numerical_error_eV": 0.08, "quasiparticle_weight_at_valence_top": 0.8, "quasiparticle_weight_at_conduction_bottom": 0.86, "gap_between_the_same_states_in_r²SCAN_eV": 5.04, "gap_between_the_same_states_with_bare_exchange_eV": 15.2, "band_gap_with_spin_orbit_eV": 7.96, "least_direct_gap_with_spin_orbit_eV": 8.04}, "ground_state": {"method": "r²SCAN", "program": "dft", "energy_above_hull_meV_per_atom": 0, "band_gap_eV": 5.04, "magnetic_order": "none"}, "notes_on_the_results": {"notes": ["On 18 k-points, with the screening and the empty bands cut off at 100 eV, G₀W₀'s gap is an unconverged 7.53 eV. Extrapolating the mesh, from 8 and 18 points, changes that by −0.01 eV. Extrapolating the basis, by runs with harder PAW files and cutoffs of up to 260 eV on a coarser mesh, and by a remainder that is fitted to higher cutoffs in small cells, changes it by +0.45 eV. The numerical error is about ±0.08 eV, mostly from the basis.", "Leaving out phonons usually makes so wide a gap wider than the real one, but G₀W₀ itself can fall short here, and the two errors then partly cancel: against measured gaps with the phonons' narrowing removed, G₀W₀ from r²SCAN was 0.3 eV too narrow in MgO and 0.9 in LiF.", "Spin–orbit coupling changes r²SCAN's gap by under 0.02 eV."]}, "run_times": {"this_property": ["G₀W₀@r²SCAN quasiparticle energies with their ground state, 3 runs (41 atoms): from 14 s (8 k-points, 877 bands, 100 eV screening cutoff) to 56 s (4 k-points, 1,771 bands, 165 eV screening cutoff) on 16 vCPUs (Intel Xeon), summing to 2.1 min.", "G₀W₀@r²SCAN quasiparticle energies with their ground state, 2 runs (41 atoms, 4 k-points): 1.7 min (877 bands, 100 eV screening cutoff) and 3.0 min (945 bands, 105 eV screening cutoff) on 4 vCPUs (Intel Xeon).", "G₀W₀@r²SCAN quasiparticle energies with their ground state (41 atoms, 4 k-points, 3,410 bands, 260 eV screening cutoff): 73 s on 60 vCPUs (Intel Xeon).", "r²SCAN single point with band energies (41 atoms, 30 k-points, bands at 10 k-points): 8 s on 16 vCPUs (Intel Xeon).", "r²SCAN+SOC single point with band energies (41 atoms, 30 k-points, with a search for the band edges over many further k-points): 22 s on 16 vCPUs (Intel Xeon).", "Together these used 2.2 vCPU-hours."]}}